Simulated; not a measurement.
{"material": "amorphous SiO₂/largely crystalline HfO₂ with an oxide layer of 50% In and 50% Sn", "family": "dipole layers between amorphous silica and largely crystalline hafnia", "design": {"dopant": "Sn", "codopant": "In", "share": 50}, "added_cations_1e14_per_cm2": {"In": 3.63, "Sn": 3.63}, "method": "Learned potentials made this structure. NEP89 quenched the two films, and PET-MAD relaxed them, and then, with every mass set to 25 u, melted the middle of the stack at 5000 K, held it at 3200 K for 4.5 ps, cooled it to 1400 K in 9 ps and then to 100 K, and relaxed it. r²SCAN at 500 eV (PAW, Γ point, dipole correction) then relaxed it for up to 12 steps, towards 0.12 eV/Å. Atoms tagged 0 stayed where the potentials put them, and those tagged 2 moved as one body. The undoped stacks' and crystalline oxides' values were calculated beforehand in the DFT code, with the same PAW files. A threshold shift is the vacuum step of a blank, which is the same stack with a layer of HfO₂, less this stack's.", "check_against_measurements": "This method missed its check: for six elements, differences between mean shifts were 0.32 V off, where 0.25 was allowed and predicting no change gives 0.44. That supports a large change's direction, and not its size. The other quantities are unchecked. No measured shift was compared for In. No measured shift was compared for Sn.", "limits": "There is no silicon channel, gate metal or fixed charge, and the layer was put at the interface by hand. The potentials have no explicit long-range electrostatics. PET-MAD's energies favour large dipoles more than r²SCAN's do, so it probably exaggerates differences between layers. The slab's free faces can set its gap. The melt's height is fixed by an assumed volume for each oxide, which the added thickness mostly repeats.", "note": "This is one small glass. Its step scatters from glass to glass by 0.6 to 1.2 V, depending on the layer, so only the mean of many is a prediction. A state's shares are as the DFT code divides it among the atoms, and another division would give other shares.", "zero_of_the_shifts": "The blank only adds HfO₂ to HfO₂, which should shift nothing, yet its vacuum step lies 0.26 ± 0.05 V from that of the stack with no layer, for an unknown cause. So the zero of these shifts is unsure by about that much, and those from the blank were mostly more negative than the measured ones. This layer's mean shift is negative from the blank and positive from the stack with no layer, so the calculation doesn't show which way it moves a threshold.", "threshold_shift_of_all_cells_V": {"mean": -0.106, "standard_error": 0.069, "cells": 125, "mean_from_the_stack_with_no_layer": 0.149}, "r2SCAN": {"vacuum_step_hafnia_less_silica_eV": -1.706, "slab_gap_eV": 2.634, "highest_filled_state_shares": {"O": 0.93, "Si": 0.0, "Hf": 0.03, "In": 0.03, "Sn": 0.0}, "lowest_empty_state_shares": {"O": 0.6, "Si": 0.02, "Hf": 0.05, "In": 0.06, "Sn": 0.27}, "threshold_shift_V": -0.68, "largest_force_left_eV_per_angstrom": 0.38, "dopants": {"In": {"effective_coordination_number": 4.59, "oxygen_bond_angstrom": 2.111, "share_of_its_oxygens_on_Si": 0.47, "share_of_its_oxygens_on_Hf": 0.53}, "Sn": {"effective_coordination_number": 5.64, "oxygen_bond_angstrom": 2.072, "share_of_its_oxygens_on_Si": 0.37, "share_of_its_oxygens_on_Hf": 0.63}}, "Si_O_Si_bridges": 41, "oxygens_on_one_Si": 14, "O_O_bonds": 0}, "structure_from_the_learned_potentials": {"cell_angstrom": [10.5, 10.5, 29.0], "elements": "O Si Si Si O O O Si O O O Si Si O Si O Si Si Si O Si O O Si O O O Si Si O O O O O Si O O Si O O Si O O O O Si O O Si O O O O Si O Si O O O Si Si O O Si O O O O O O O O Hf O O Hf O O O O Hf O O Hf Hf O Hf O O O Hf O Hf O O O O O Hf O Hf O O O Hf O O Hf O O Hf Hf O O Hf O O O O Hf Hf O O O O Hf O Hf O O Hf O O O Hf O O O Hf O Hf O O Hf O O In O O Sn Sn Sn O O O O In O In O Sn O In O O O", "tags": "1110001111100100011011100101100111000101100000110010101100000111001000012121221112122112221111122121211122121111212222112211112222121122222211211111111111111111111111", "positions_angstrom": [[10.324, 4.122, 14.727], [3.836, 4.306, 11.434], [6.386, 7.352, 9.224], [1.159, 3.825, 5.996], [6.919, 7.622, 6.012], [6.469, 1.469, 6.233], [10.151, 3.899, 9.833], [9.738, 2.541, 10.668], [6.898, 9.338, 13.499], [7.856, 10.074, 11.001], [5.46, 8.478, 9.935], [8.874, 3.632, 6.321], [10.361, 4.846, 8.496], [4.228, 7.434, 17.363], [3.841, 4.795, 5.8], [1.033, 4.197, 7.583], [7.846, 0.888, 6.91], [7.368, 0.808, 10.058], [4.692, 9.901, 9.959], [4.77, 3.497, 5.401], [6.554, 5.564, 11.82], [10.032, 1.111, 9.967], [1.875, 0.198, 13.128], [8.081, 8.376, 6.895], [1.217, 0.791, 8.232], [1.346, 5.75, 16.214], [1.856, 8.238, 7.413], [9.798, 2.746, 15.476], [0.516, 10.468, 9.411], [8.982, 2.022, 6.615], [10.392, 9.069, 8.865], [5.417, 4.336, 11.853], [5.994, 6.76, 12.738], [2.198, 8.174, 12.396], [2.26, 1.358, 7.13], [3.602, 4.779, 7.399], [3.718, 9.927, 8.623], [8.185, 9.93, 12.598], [2.317, 4.683, 5.207], [8.026, 2.245, 10.728], [0.412, 5.63, 14.81], [7.567, 8.204, 8.455], [1.594, 2.268, 5.981], [10.159, 4.002, 5.37], [4.715, 6.122, 5.478], [6.066, 3.047, 6.284], [9.882, 6.812, 14.793], [5.727, 0.68, 10.028], [0.318, 7.854, 7.889], [0.245, 6.421, 8.662], [1.453, 10.012, 10.614], [8.157, 9.908, 6.354], [0.252, 1.578, 14.776], [4.162, 3.597, 8.341], [10.452, 2.588, 12.117], [2.683, 6.759, 13.012], [7.372, 3.883, 5.759], [3.384, 2.216, 7.942], [7.768, 0.681, 8.496], [3.17, 9.232, 7.247], [5.41, 7.195, 6.488], [3.893, 4.095, 9.828], [6.798, 6.221, 10.312], [2.35, 9.716, 11.895], [5.585, 6.609, 8.003], [2.811, 0.039, 6.353], [3.864, 9.965, 11.363], [9.612, 7.793, 6.768], [8.996, 4.578, 7.644], [4.389, 8.449, 6.556], [5.712, 3.369, 7.856], [3.337, 5.823, 11.872], [4.198, 0.151, 23.364], [6.81, 7.122, 18.11], [5.67, 0.152, 21.979], [3.219, 0.136, 19.671], [2.906, 8.908, 23.736], [8.191, 7.15, 21.785], [4.314, 1.884, 19.971], [7.035, 8.882, 20.048], [8.194, 3.693, 19.692], [8.194, 3.651, 21.786], [9.537, 8.847, 19.906], [4.198, 3.651, 23.367], [6.782, 5.404, 22.271], [5.849, 1.696, 16.368], [7.008, 0.553, 15.12], [5.666, 7.152, 21.977], [0.099, 1.901, 23.787], [0.099, 8.902, 23.79], [5.73, 1.849, 18.379], [7.086, 0.108, 18.14], [5.596, 5.245, 17.741], [7.019, 1.891, 20.1], [6.96, 3.741, 18.117], [2.945, 0.152, 21.778], [5.346, 8.9, 23.792], [1.817, 8.919, 20.113], [9.45, 3.651, 23.367], [5.867, 1.937, 13.859], [1.532, 5.406, 22.265], [4.525, 0.173, 18.116], [9.828, 0.135, 18.114], [1.766, 5.481, 20.076], [1.536, 1.903, 22.264], [0.414, 7.154, 21.974], [7.136, 5.446, 20.207], [6.786, 1.901, 22.272], [4.43, 3.434, 18.015], [1.77, 7.258, 18.203], [0.721, 5.408, 18.303], [5.738, 9.018, 18.065], [5.67, 3.652, 21.98], [4.384, 8.792, 19.709], [1.534, 8.904, 22.262], [0.419, 0.153, 21.973], [0.097, 5.403, 23.79], [5.344, 5.403, 23.793], [9.494, 2.084, 19.703], [3.213, 3.593, 19.637], [9.448, 7.152, 23.367], [8.196, 0.145, 21.786], [9.514, 5.203, 19.238], [10.068, 2.911, 17.06], [4.28, 5.502, 19.392], [8.412, 0.129, 19.647], [2.943, 3.654, 21.783], [9.453, 0.149, 23.366], [8.157, 5.404, 23.74], [8.159, 1.904, 23.741], [8.228, 7.185, 19.597], [2.903, 5.408, 23.736], [2.68, 2.826, 14.838], [5.05, 4.92, 15.932], [6.784, 8.902, 22.27], [2.939, 7.161, 21.781], [0.418, 3.654, 21.974], [2.907, 1.904, 23.735], [4.195, 7.154, 23.365], [5.347, 1.901, 23.793], [3.216, 7.197, 19.697], [8.739, 9.842, 15.616], [8.157, 8.901, 23.743], [5.826, 7.83, 14.388], [8.173, 0.901, 13.277], [8.245, 2.486, 15.159], [0.095, 9.953, 14.544], [9.614, 9.255, 12.861], [2.918, 3.14, 12.023], [0.491, 9.004, 18.419], [0.551, 1.801, 18.445], [1.62, 2.285, 13.294], [1.2, 8.865, 16.079], [7.853, 4.765, 12.36], [3.605, 7.247, 14.369], [1.827, 0.184, 18.17], [4.656, 3.015, 15.216], [1.658, 3.623, 18.303], [7.494, 2.896, 13.038], [1.809, 1.871, 20.131], [2.594, 7.431, 16.22], [5.908, 9.348, 15.944], [8.647, 7.799, 16.066], [9.674, 7.395, 17.858], [7.021, 6.815, 15.41], [1.496, 5.86, 13.624]]}, "structure_after_r2SCAN": {"cell_angstrom": [10.5, 10.5, 29.0], "elements": "O Si Si Si O O O Si O O O Si Si O Si O Si Si Si O Si O O Si O O O Si Si O O O O O Si O O Si O O Si O O O O Si O O Si O O O O Si O Si O O O Si Si O O Si O O O O O O O O Hf O O Hf O O O O Hf O O Hf Hf O Hf O O O Hf O Hf O O O O O Hf O Hf O O O Hf O O Hf O O Hf Hf O O Hf O O O O Hf Hf O O O O Hf O Hf O O Hf O O O Hf O O O Hf O Hf O O Hf O O In O O Sn Sn Sn O O O O In O In O Sn O In O O O", "tags": "1110001111100100011011100101100111000101100000110010101100000111001000012121221112122112221111122121211122121111212222112211112222121122222211211111111111111111111111", "positions_angstrom": [[10.657, 4.157, 14.352], [3.81, 4.464, 11.383], [6.367, 7.38, 9.218], [1.159, 3.825, 5.996], [6.919, 7.622, 6.012], [6.469, 1.469, 6.233], [10.155, 3.917, 9.828], [9.708, 2.551, 10.602], [6.918, 9.324, 13.468], [7.829, 10.1, 10.981], [5.456, 8.518, 9.934], [8.874, 3.632, 6.321], [10.361, 4.846, 8.496], [4.567, 7.535, 16.411], [3.841, 4.795, 5.8], [1.033, 4.197, 7.583], [7.846, 0.888, 6.91], [7.348, 0.824, 10.038], [4.694, 9.944, 9.938], [4.77, 3.497, 5.401], [6.549, 5.64, 11.842], [9.932, 1.141, 9.86], [1.845, 0.342, 13.051], [8.081, 8.376, 6.895], [1.217, 0.791, 8.232], [1.469, 6.028, 15.896], [1.856, 8.238, 7.413], [9.872, 2.989, 15.267], [0.451, 10.506, 9.363], [8.982, 2.022, 6.615], [10.392, 9.069, 8.865], [5.345, 4.473, 11.926], [6.06, 6.843, 12.78], [2.071, 8.345, 12.102], [2.26, 1.358, 7.13], [3.602, 4.779, 7.399], [3.718, 9.927, 8.623], [8.19, 9.867, 12.557], [2.317, 4.683, 5.207], [7.994, 2.28, 10.696], [0.464, 5.752, 14.569], [7.567, 8.204, 8.455], [1.594, 2.268, 5.981], [10.159, 4.002, 5.37], [4.715, 6.122, 5.478], [6.066, 3.047, 6.284], [9.676, 6.612, 14.819], [5.717, 0.724, 9.984], [0.318, 7.854, 7.889], [0.245, 6.421, 8.662], [1.438, 10.271, 10.562], [8.157, 9.908, 6.354], [0.256, 1.697, 14.754], [4.162, 3.597, 8.341], [10.395, 2.576, 12.058], [2.628, 6.971, 12.691], [7.372, 3.883, 5.759], [3.384, 2.216, 7.942], [7.768, 0.681, 8.496], [3.17, 9.232, 7.247], [5.41, 7.195, 6.488], [3.933, 4.069, 9.83], [6.754, 6.266, 10.323], [2.33, 9.904, 11.8], [5.585, 6.609, 8.003], [2.811, 0.039, 6.353], [3.865, 10.09, 11.334], [9.612, 7.793, 6.768], [8.996, 4.578, 7.644], [4.389, 8.449, 6.556], [5.712, 3.369, 7.856], [3.313, 6.024, 11.593], [4.379, 0.676, 23.019], [7.28, 7.826, 17.768], [5.851, 0.677, 21.634], [3.39, 0.647, 19.313], [3.086, 9.433, 23.391], [8.371, 7.675, 21.44], [4.464, 2.44, 19.609], [7.217, 9.465, 19.756], [8.29, 4.222, 19.317], [8.374, 4.176, 21.441], [9.728, 9.382, 19.509], [4.379, 4.176, 23.022], [6.963, 5.929, 21.926], [5.974, 2.04, 16.04], [7.12, 0.684, 15.01], [5.846, 7.677, 21.632], [0.28, 2.426, 23.442], [0.279, 9.427, 23.444], [5.886, 2.404, 18.018], [7.35, 0.653, 17.735], [5.63, 5.64, 16.935], [7.173, 2.414, 19.74], [7.072, 4.285, 17.715], [3.125, 0.677, 21.433], [5.527, 9.425, 23.447], [1.994, 9.402, 19.734], [9.631, 4.176, 23.022], [5.992, 1.846, 13.539], [1.712, 5.931, 21.92], [4.785, 0.67, 17.89], [10.062, 0.65, 17.778], [1.937, 5.987, 19.762], [1.716, 2.428, 21.919], [0.595, 7.679, 21.629], [7.32, 5.979, 19.879], [6.966, 2.426, 21.927], [4.536, 3.892, 17.559], [2.132, 7.67, 17.814], [0.866, 5.936, 18.008], [6.077, 9.556, 17.88], [5.851, 4.177, 21.635], [4.542, 9.163, 19.207], [1.715, 9.429, 21.918], [0.6, 0.678, 21.628], [0.277, 5.928, 23.445], [5.524, 5.928, 23.448], [9.65, 2.6, 19.373], [3.395, 4.118, 19.238], [9.629, 7.677, 23.022], [8.377, 0.67, 21.441], [9.682, 5.684, 18.984], [10.124, 3.402, 16.804], [4.439, 6.01, 18.842], [8.625, 0.675, 19.305], [3.123, 4.179, 21.438], [9.634, 0.674, 23.021], [8.337, 5.929, 23.395], [8.34, 2.429, 23.396], [8.529, 7.662, 19.316], [3.083, 5.932, 23.391], [2.752, 2.706, 14.77], [5.02, 5.028, 15.241], [6.964, 9.427, 21.925], [3.119, 7.686, 21.436], [0.598, 4.179, 21.629], [3.087, 2.429, 23.39], [4.376, 7.678, 23.02], [5.527, 2.426, 23.448], [3.4, 7.607, 19.424], [8.824, 9.891, 15.534], [8.337, 9.426, 23.398], [5.763, 7.854, 14.436], [8.364, 0.851, 13.249], [8.332, 2.771, 14.917], [0.059, 10.129, 14.333], [9.605, 9.132, 12.78], [2.82, 3.41, 12.057], [0.722, 9.497, 18.002], [0.726, 2.317, 18.119], [1.562, 2.441, 13.268], [1.333, 9.175, 15.816], [7.852, 4.817, 12.294], [3.574, 7.499, 13.973], [2.046, 0.698, 17.796], [4.722, 3.063, 14.699], [1.787, 4.127, 17.974], [7.641, 2.881, 12.847], [1.978, 2.355, 19.78], [2.68, 7.7, 15.825], [6.047, 9.6, 15.804], [8.612, 7.882, 15.984], [10.076, 7.741, 17.632], [6.927, 6.728, 15.496], [1.393, 6.163, 13.322]]}, "run_times": ["melt and quench of 2 cells with the learned potential PET-MAD, 64 runs (166 atoms): 2,500 to 6,075 s each on 4 vCPUs (AMD EPYC, Intel Xeon).", "r²SCAN relaxation, 127 runs (166 atoms): 131 to 1,155 s each on 16 vCPUs (AMD EPYC, Intel Xeon).", "HSE06 single point, 4 runs (166 atoms): 437 to 1,219 s each on 16 vCPUs (AMD EPYC, Intel Xeon)."]}